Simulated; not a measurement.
{"title": "The residual resistivity of TiC (rock salt) with H on sites of C, 5.8 for each 100 of all its sites, which is 12% of its C sites", "composition, at.%": {"Ti": 50.0, "C": 44.2, "H": 5.8}, "the perfect crystal": "TiC (rock salt), Fm-3m (225)", "series": ["The residual resistivity of TiC (rock salt) with H on sites of C", "The residual resistivity of TiC (rock salt) with defects, about 6 for each 100 of all the crystal's sites", "The residual resistivity of carbides with H on sites of C, about 6 for each 100 of all the crystal's sites"], "method": "The Kubo–Greenwood formula, summed by our own script on the levels and velocities of plane-wave PAW DFT in VASP 6.6.1, in r²SCAN, PBEsol and LDA, all on structures that PBEsol relaxed at 520 eV on 2×2×2 k-points. Each method has one self-consistent run on each cell, on 8 other inequivalent k-points, at 400 eV, with a Gaussian smearing of 0.1 eV and the PBE PAW datasets H, C and Ti_pv. The runs have no spin, and no moments were tried. A periodic cell conducts perfectly by itself, so each one's conductivity, as a mean over directions, was summed with an added scattering rate η of 0.1 to 0.5 eV (a Lorentzian's half width), and fitted to 1/(ρ + aη) + cη. The result is the cells' mean ρ, and the extrapolation is our own. The atoms are at rest, so it leaves out phonons, as well as grain boundaries, surfaces, spin–orbit coupling and localisation beyond the cell.", "structures found by": "Three supercells of different shapes each had 104 Ti and 104 C sites. In each, 12 random C atoms were replaced by H. Each cell was shaken and relaxed on the learned potential PET-MAD, and PBEsol then relaxed its atoms and its cell. The disorder is frozen in, and wasn't annealed. We didn't calculate whether the crystal would hold so much, or would hold it in this form, so a real film may instead have other defects, clusters or a second phase.", "our tests": "We compared about 680 of our results with about 3 defects for each 100 sites, in PBEsol, with the dilute limit by another method and program, which they needn't match exactly. In hosts with ample carriers, about 530 defects with no spin gave a median of 0.99 times that limit, with four fifths between 0.78 and 1.22 times, and all between 0.3 and 2.5. Another 70 weak scatterers, whose limit is under 5 µΩ·cm, gave 0.8 to 2.3 times, and 34 that were run with spin 0.2 to 1.9. In semimetals and other hosts with few carriers, 46 gave 0.1 to 3.3 times. That leaves out the cases that we call unresolved and ten whose guests lay in another place, and no larger amount was compared. The functionals share these errors, so their spread is no bound on them.", "lab check": "This method narrowly passed its lab check on crystals. r²SCAN (or PBEsol, for three with moments) was off by a factor of 1.32 on average, where our limit for passing is 1.35, against the measured residual resistivities of 21 crystals with 2 to 26% of vacancies or solutes. It gave 0.6 to 1.3 times the measured value, but 3.5 times for one nitride whose perfect crystal is unstable. It put in the right order all ten pairs that differ only in amount, and whose measured values differ by over 20%. None had interstitials or exchanged atoms, and none was of NiAl, TiN, Ru, Mo, Rh or Ir.", "results": {"r²SCAN": {"the residual resistivity, in µΩ·cm": 199, "the same from each cell alone, µΩ·cm": [200, 202, 195], "the same from η of 0.2 to 0.6 eV, µΩ·cm": 206, "the same for the perfect crystal, which should give zero, µΩ·cm": 3.3, "states at the Fermi level, per eV and atom": 0.23, "the perfect crystal's states there": 0.14}, "PBEsol": {"the residual resistivity, in µΩ·cm": 195, "the same from each cell alone, µΩ·cm": [179, 203, 202], "the same from η of 0.2 to 0.6 eV, µΩ·cm": 202, "the same for the perfect crystal, which should give zero, µΩ·cm": 7.7, "states at the Fermi level, per eV and atom": 0.25, "the perfect crystal's states there": 0.15}, "LDA": {"the residual resistivity, in µΩ·cm": 195, "the same from each cell alone, µΩ·cm": [180, 202, 203], "the same from η of 0.2 to 0.6 eV, µΩ·cm": 202, "the same for the perfect crystal, which should give zero, µΩ·cm": 8.7, "states at the Fermi level, per eV and atom": 0.25, "the perfect crystal's states there": 0.15}}, "the methods' range, as % of their mean": 2, "the resistivity over the number of defects for each 100 of all the sites, µΩ·cm": {"r²SCAN": 34, "PBEsol": 34, "LDA": 34}, "each element's rough share of the states at the Fermi level within the atoms' spheres, in r²SCAN, %": {"Ti": 89, "C": 11, "H": 0}, "the relaxed cells, in PBEsol": {"density, g/cm³": 4.9, "the perfect crystal's density, g/cm³": 5.01, "swelling over the perfect crystal with as many sites, % by volume (unsure by 0.5 points or more)": 0.1, "the largest principal strain of any cell against the perfect crystal, at equal volumes, % (unsure by up to 2 points)": 0.2, "rms move of the atoms from their sites, Å": 0.06, "shortest and typical distance from an atom of the first element to the nearest of the second, Å": {"H–H": [2.9, 3.06], "H–C": [2.9, 2.96], "H–Ti": [2.05, 2.09], "C–C": [2.98, 3.02], "C–Ti": [2.02, 2.06], "Ti–Ti": [2.86, 2.96]}}, "the first cell": {"vectors, Å": [[6.458, -8.585, 6.459], [-10.753, -6.435, -0.005], [4.297, -6.436, -10.753]], "atoms, Å": [["H", 6.45, -15.03, -2.13], ["H", -6.43, -10.72, -6.54], ["H", 2.06, -6.42, -2.16], ["H", 0.0, -10.64, 0.01], ["H", 4.31, -10.72, 4.29], ["H", -2.07, -6.35, -2.17], ["H", -0.07, -6.51, 0.0], ["H", -0.01, -8.58, 2.14], ["H", 4.32, -6.45, 4.31], ["H", 0.01, -19.32, -4.22], ["H", -4.22, -6.44, -0.01], ["H", -2.15, -15.1, -6.46], ["C", -2.13, -17.2, -4.32], ["C", -2.13, -8.57, -8.61], ["C", 8.59, -12.89, -2.14], ["C", 0.0, -17.19, -2.15], ["C", 2.15, -10.73, -6.44], ["C", 4.31, -8.58, -6.45], ["C", -4.3, -12.88, -6.45], ["C", -0.01, -15.03, -4.31], ["C", 2.15, -12.87, -4.3], ["C", 4.3, -10.73, -4.3], ["C", -4.28, -15.03, -4.32], ["C", 2.16, -15.02, -2.15], ["C", 4.31, -12.88, -2.15], ["C", 6.44, -10.74, -2.14], ["C", -2.15, -15.02, -2.16], ["C", -4.32, -8.59, -6.45], ["C", 4.3, -15.02, 0.0], ["C", 6.46, -12.89, -0.01], ["C", -2.14, -17.18, 0.01], ["C", -2.16, -10.74, -6.45], ["C", 0.0, -8.57, -6.47], ["C", 2.16, -6.42, -6.45], ["C", -2.15, -12.89, -4.32], ["C", 0.0, -10.73, -4.29], ["C", 2.15, -8.56, -4.28], ["C", 4.29, -6.42, -4.3], ["C", -4.31, -10.72, -4.31], ["C", 0.0, -12.85, -2.13], ["C", 2.14, -10.71, -2.13], ["C", 4.29, -8.57, -2.15], ["C", -4.31, -12.87, -2.15], ["C", 0.01, -15.02, 0.0], ["C", 2.13, -12.85, 0.0], ["C", 4.29, -10.73, 0.01], ["C", -4.3, -15.02, 0.0], ["C", -4.3, -6.43, -4.28], ["C", 4.3, -12.86, 2.17], ["C", 6.44, -10.73, 2.17], ["C", -2.14, -15.02, 2.15], ["C", -2.15, -8.56, -4.29], ["C", -0.01, -6.43, -4.31], ["C", 2.17, -4.3, -4.3], ["C", -6.46, -8.6, -4.32], ["C", -2.14, -10.72, -2.15], ["C", -0.01, -8.54, -2.14], ["C", -6.46, -10.74, -2.16], ["C", -2.14, -12.86, 0.0], ["C", 2.1, -8.56, 0.0], ["C", 4.29, -6.44, 0.0], ["C", -4.29, -10.72, -0.01], ["C", 0.0, -12.85, 2.15], ["C", 2.13, -10.71, 2.15], ["C", 4.29, -8.58, 2.18], ["C", -4.29, -12.87, 2.17], ["C", -6.43, -6.44, -2.15], ["C", 2.18, -12.89, 4.32], ["C", -4.31, -14.99, 4.32], ["C", -4.28, -8.55, -2.14], ["C", 0.0, -4.31, -2.15], ["C", -8.61, -8.59, -2.15], ["C", -2.13, -8.55, 0.0], ["C", 2.13, -4.33, -0.02], ["C", -6.44, -8.57, 0.01], ["C", -2.1, -10.7, 2.13], ["C", 2.13, -6.46, 2.15], ["C", -6.45, -10.74, 2.17], ["C", -2.17, -12.87, 4.31], ["C", 0.01, -10.72, 4.28], ["C", 2.16, -8.58, 4.31], ["C", -0.02, -17.19, -6.44], ["C", -6.45, -4.3, 0.0], ["C", 6.47, -17.17, -4.3], ["C", 8.6, -15.0, -4.3], ["C", -2.15, -4.32, -0.02], ["C", -0.01, -2.15, -0.01], ["C", -8.59, -6.43, 0.0], ["C", -4.3, -8.58, 2.15], ["C", -2.13, -6.45, 2.13], ["C", 0.0, -4.31, 2.15], ["C", -4.29, -15.03, -8.6], ["C", 2.15, -15.02, -6.45], ["C", 4.31, -12.89, -6.46], ["C", 6.47, -10.74, -6.44], ["C", 2.15, -17.18, -4.3], ["C", 4.3, -15.02, -4.3], ["C", 6.47, -12.89, -4.28], ["C", -2.13, -12.89, -8.6], ["C", 0.0, -10.73, -8.61], ["C", 2.14, -8.57, -8.61], ["C", 4.29, -6.42, -8.59], ["C", -4.32, -10.73, -8.61], ["C", -0.02, -12.89, -6.46], ["Ti", 6.34, -12.88, -6.46], ["Ti", 2.25, -19.3, -4.29], ["Ti", 4.3, -17.16, -4.26], ["Ti", 6.47, -15.03, -4.4], ["Ti", 8.49, -12.89, -4.17], ["Ti", -0.02, -12.88, -8.49], ["Ti", 2.15, -10.73, -8.6], ["Ti", 4.31, -8.6, -8.6], ["Ti", -2.14, -17.18, -6.44], ["Ti", 0.09, -15.03, -6.44], ["Ti", 2.16, -12.87, -6.43], ["Ti", 4.28, -10.71, -6.43], ["Ti", -0.02, -17.07, -4.31], ["Ti", 2.15, -15.01, -4.28], ["Ti", 4.29, -12.87, -4.26], ["Ti", 6.45, -10.71, -4.32], ["Ti", 0.03, -19.3, -2.13], ["Ti", 2.13, -17.18, -2.15], ["Ti", 4.2, -15.02, -2.14], ["Ti", 6.42, -12.77, -2.13], ["Ti", -4.31, -12.87, -8.59], ["Ti", -2.13, -10.74, -8.62], ["Ti", -0.01, -8.67, -8.58], ["Ti", 2.27, -6.43, -8.58], ["Ti", -4.39, -15.03, -6.45], ["Ti", -2.16, -12.78, -6.44], ["Ti", 0.01, -10.72, -6.44], ["Ti", 2.13, -8.59, -6.46], ["Ti", 4.32, -6.53, -6.45], ["Ti", -2.16, -15.01, -4.19], ["Ti", -0.01, -12.89, -4.31], ["Ti", 2.16, -10.74, -4.32], ["Ti", 4.28, -8.59, -4.27], ["Ti", -2.12, -17.16, -2.13], ["Ti", 0.01, -15.01, -2.15], ["Ti", 2.13, -12.86, -2.14], ["Ti", 4.31, -10.72, -2.16], ["Ti", 0.0, -17.08, 0.0], ["Ti", 2.15, -15.02, 0.0], ["Ti", 4.3, -12.88, -0.02], ["Ti", 6.45, -10.71, 0.01], ["Ti", -4.21, -10.72, -6.46], ["Ti", -2.14, -8.58, -6.47], ["Ti", -0.01, -6.45, -6.38], ["Ti", 2.03, -4.29, -6.46], ["Ti", -4.29, -12.87, -4.33], ["Ti", -2.15, -10.72, -4.3], ["Ti", 0.0, -8.57, -4.31], ["Ti", 2.17, -6.42, -4.41], ["Ti", -4.29, -15.02, -2.14], ["Ti", -2.14, -12.86, -2.14], ["Ti", 0.0, -10.74, -2.27], ["Ti", 2.15, -8.68, -2.15], ["Ti", 4.42, -6.45, -2.14], ["Ti", -2.17, -15.02, 0.01], ["Ti", 0.01, -12.97, -0.01], ["Ti", 2.23, -10.72, 0.01], ["Ti", 4.32, -8.58, -0.02], ["Ti", -2.12, -17.17, 2.13], ["Ti", -0.02, -15.03, 2.15], ["Ti", 2.17, -12.87, 2.14], ["Ti", 4.32, -10.74, 2.07], ["Ti", -6.46, -10.73, -4.19], ["Ti", -4.31, -8.59, -4.32], ["Ti", -2.16, -6.43, -4.41], ["Ti", -0.02, -4.27, -4.28], ["Ti", -4.3, -10.74, -2.16], ["Ti", -2.16, -8.68, -2.16], ["Ti", 0.0, -6.42, -2.26], ["Ti", 2.13, -4.21, -2.13], ["Ti", -4.29, -12.88, 0.0], ["Ti", -2.24, -10.73, 0.01], ["Ti", -0.01, -8.55, -0.12], ["Ti", 2.22, -6.45, 0.09], ["Ti", -4.3, -15.03, 2.15], ["Ti", -2.13, -12.88, 2.12], ["Ti", -0.01, -10.82, 2.23], ["Ti", 2.26, -8.59, 2.17], ["Ti", 4.32, -6.43, 2.07], ["Ti", -2.15, -15.01, 4.3], ["Ti", 0.01, -12.89, 4.32], ["Ti", 2.06, -10.73, 4.29], ["Ti", 4.34, -8.57, 4.32], ["Ti", -6.45, -8.57, -2.14], ["Ti", -4.4, -6.43, -2.25], ["Ti", -2.15, -4.3, -2.14], ["Ti", 0.09, -2.14, -2.16], ["Ti", -6.46, -10.73, -0.02], ["Ti", -4.29, -8.67, -0.03], ["Ti", -2.14, -6.45, 0.1], ["Ti", -0.01, -4.19, -0.02], ["Ti", -4.33, -10.73, 2.16], ["Ti", -2.24, -8.59, 2.14], ["Ti", -0.01, -6.34, 2.25], ["Ti", 2.17, -4.28, 2.17], ["Ti", -4.19, -12.87, 4.19], ["Ti", -2.14, -10.73, 4.32], ["Ti", -0.02, -8.59, 4.41], ["Ti", -8.6, -8.58, 0.01], ["Ti", -6.56, -6.43, 0.0], ["Ti", -4.27, -4.21, -0.03], ["Ti", -2.16, -2.13, 0.11], ["Ti", 0.0, -0.09, -0.02], ["Ti", -6.44, -8.58, 2.04]]}, "run_times": ["relaxations with the learned potential PET-MAD, and not DFT, 4 runs (208 atoms): 20 to 38 s each on 4 vCPUs (AMD EPYC, Intel Xeon).", "PBEsol relaxation, in VASP, 8 runs (208 atoms): 351 to 2,698 s each on 32 vCPUs (AMD EPYC, Intel Xeon).", "r²SCAN single point with optical matrix elements, in VASP, 6 runs (208 atoms): 1,675 to 4,086 s each on 32 vCPUs (AMD EPYC).", "PBEsol single point with optical matrix elements, in VASP, 6 runs (208 atoms): 1,288 to 2,639 s each on 32 vCPUs (AMD EPYC).", "LDA single point with optical matrix elements, in VASP, 6 runs (208 atoms): 1,264 to 1,977 s each on 32 vCPUs (AMD EPYC, Intel Xeon)."]}